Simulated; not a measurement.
{"formula": "Ce5RuGe2", "space_group": "Pnma", "property": "a calculation that gave no result", "of": {"calculation": "relaxation and ground state"}, "method": {"name": "r²SCAN", "program": "dft"}, "structure": {"cell": {"a": 11.76, "b": 8.792, "c": 7.827}, "sites": [["Ce", "4c", 0.0024, 0.25, 0.0254], ["Ce", "4c", 0.2051, 0.25, 0.6306], ["Ce", "4c", 0.2887, 0.25, 0.1534], ["Ce", "8d", 0.0675, 0.5356, 0.2996], ["Ru", "4c", 0.0229, 0.25, 0.4214], ["Ge", "8d", 0.173, 0.0048, 0.9219]], "relaxed_in": null, "starting_structure": "a calculated one from the Materials Project"}, "notes_on_the_results": {"notes": ["It was stopped before it finished."]}, "run_times": {"relaxation_and_ground_state": ["The learned potential PET-MAD, first guess at the structure, which DFT may not use (32 atoms): 14 s on 4 vCPUs (AMD EPYC).", "r²SCAN single point, 2 runs (32 atoms, 18 k-points, spin-polarised): 44 to 91 s each on 16 vCPUs (Intel Xeon).", "r²SCAN relaxation, with its SCF unconverged, 2 runs (32 atoms, spin-polarised): 12 min (24 k-points) and 32 min (72 k-points, 1 step) on 16 vCPUs (Intel Xeon).", "r²SCAN relaxation, unfinished (32 atoms, 72 k-points, spin-polarised): 5.0 h on 32 vCPUs (Intel Xeon).", "r²SCAN relaxation, unfinished (32 atoms, 24 k-points, spin-polarised): 5.0 h on 16 vCPUs (Intel Xeon).", "Together these used 252 vCPU-hours."]}}